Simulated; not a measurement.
{"formula": "ZrPdPt4", "space_group": "C2/m", "property": "Bader charges", "method": {"name": "r²SCAN, with Bader's analysis of the density", "program": "our DFT code", "known_error": "In our tests on over 100 crystals, our DFT code's and VASP's mean charges of an element differed by 0.01 e in the median, and by about 0.3 e at most, in perchlorates, where our DFT code's match a calculation with all the electrons."}, "notes": ["Sites are numbered by element in the order of the structure's list, and are given only where an element's atoms differ by 0.05 e or more.", "A Bader charge is not an oxidation state: in a salt it's usually smaller, and in an alloy it also counts how the atoms share the space.", "Our own script averages the atoms' charges, and gives any maximum of the density on a bond between two like atoms of a non-metal or metalloid to those atoms.", "Electrons between the atoms, as in an electride, count as an atom's unless the density has a maximum there.", "The values leave out spin–orbit coupling."], "values": {"mean_charges_e": {"Zr": 1.92, "Pd": -0.06, "Pt": -0.46}, "charges_of_unlike_sites_e": {"Pt1": -0.54, "Pt2": -0.39}, "mean_basin_volumes_Å3": {"Zr": 11.6, "Pd": 14.8, "Pt": 17.4}}, "structure": {"cell": {"a": 4.902, "b": 8.563, "c": 4.876, "beta": 110.25}, "sites": [["Zr", "2a", 0, 0, 0], ["Pd", "2d", 0, 0.5, 0.5], ["Pt", "4g", 0, 0.3349, 0], ["Pt", "4h", 0, 0.1682, 0.5]], "relaxed_in": "r²SCAN", "starting_structure": "a calculated one from the Alexandria database"}, "ground_state": {"method": "r²SCAN", "program": "our DFT code", "energy_above_hull_meV_per_atom": 92, "magnetic_order": "none"}, "run_times": {"this_property": ["Our DFT code, r²SCAN single point with Bader charges (6 atoms, 10×10×10 k-mesh): 16 s on 4 vCPUs (AMD EPYC)."]}}